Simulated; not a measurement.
{"formula": "FrWF6", "space_group": "C2/c", "property": "a calculation that gave no result", "of": {"calculation": "the phonons' Boltzmann equation", "settings": {"functional": "r2SCAN+U", "temperature": 300, "grain": 100}}, "method": {"name": "the phonons' Boltzmann equation, for the crystal as relaxed in r²SCAN+U (U = 3 eV on W)", "program": "dft"}, "notes": ["The remaining notes are on the crystal's structure and ground state.", "Nearly all the compounds of Fr from which the hull is built are copies of like elements' compounds, so a missing competing phase is likelier than usual.", "The gap in r²SCAN+U may be too narrow, but a U on Mo or W can also open a gap in a crystal that is really a metal.", "The magnetic orders were compared without spin–orbit coupling, which is strong on W, and can change which is lowest.", "r²SCAN+U can choose the wrong magnetic order, or give one to a crystal that really has none.", "A U can give moments to a compound with one d electron that really has none, as it does the metal SrVO₃, and VO₂, whose ions really pair."], "caution": "Some of these results are doubtful; see the notes after them.", "structure": {"cell": {"a": 11.404, "b": 5.107, "c": 11.136, "beta": 99.04}, "sites": [["Fr", "4e", 0, 0.1225, 0.25], ["W", "4c", 0.25, 0.25, 0], ["F", "8f", 0.1127, 0.3925, 0.9002], ["F", "8f", 0.1487, 0.0281, 0.5324], ["F", "8f", 0.215, 0.408, 0.144]], "relaxed_in": "r²SCAN+U (U = 3 eV on W)", "starting_structure": "a guess, made by putting other elements into another crystal's structure, with its cell estimated from like compounds, by learned potentials and a fit to DFT's volumes"}, "ground_state": {"method": "r²SCAN+U", "program": "dft", "energy_above_hull_meV_per_atom": 0, "magnetic_order": "ferromagnetic", "kind_of_order_is_decided_in_this_method": false}, "notes_on_the_results": {"notes": ["The conductivity isn't settled, since the fitted force constants miss the cubic forces by 30.1%, where the limit is 25%. That is a failure of the fit, which in a magnet or a metal can come of the electrons changing their state as the atoms move.", "The remaining notes are on the crystal's structure and ground state.", "The magnetic order is undecided, since the lowest states are too close to rank with confidence."]}, "run_times": {"this_calculation": ["Drawing of randomly displaced supercells: 1 s on 4 vCPUs (Intel Xeon).", "r²SCAN+U single point, with its SCF unconverged, 5 runs (80 atoms, spin-polarised): from 6.2 min (4 k-points) to 18 min (6 k-points) on 16 vCPUs, summing to 59 min.", "r²SCAN+U single point, 5 runs (80 atoms, spin-polarised): from 7.4 min (4 k-points) to 9.5 min (6 k-points) on 32 vCPUs, summing to 42 min.", "r²SCAN+U single point, 81 runs (spin-polarised): from 52 s (48 atoms, 4 k-points) to 20 min (80 atoms, 2 k-points) on 16 vCPUs, summing to 7.7 h.", "r²SCAN+U single point, 4 runs (48 atoms, 2 k-points, spin-polarised): 1.9 to 3.7 min each on 4 vCPUs, summing to 11 min.", "PBEsol+U single point, 4 runs (16 atoms, spin-polarised): from 10 s (24 k-points, light settings) to 25 s (30 k-points) on 4 vCPUs (AMD EPYC), summing to 67 s.", "PBEsol+U single point (16 atoms, 144 k-points, spin-polarised): 41 s on 16 vCPUs (Intel Xeon).", "PBEsol+U search for the lowest filling of the orbitals, 2 runs (16 atoms, 9 k-points, spin-polarised, light settings): 9 to 74 s each on 4 vCPUs (AMD EPYC).", "PBEsol+U relaxation (16 atoms, 30 k-points, spin-polarised, 11 steps): 2.1 min on 16 vCPUs (Intel Xeon).", "PBEsol+U single point with band energies, 2 runs (16 atoms, 144 k-points, spin-polarised): 20 s (bands at 76 k-points) and 35 s (bands at 42 k-points) on 16 vCPUs.", "PBEsol+U DFPT permittivity and Born charges with their ground state (16 atoms, 50 k-points, 72-point k-mesh for the field's response in a reduced basis, spin-polarised): 5.1 min on 16 vCPUs (Intel Xeon).", "phono3py, harmonic phonons, after a fit of force constants to given forces (16 atoms, 450 q-points): 80 s on 16 vCPUs (AMD EPYC).", "Together these used 165 vCPU-hours."]}}